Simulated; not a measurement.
{"formula": "Li4CoF6", "space_group": "Cmcm", "property": "band gap", "method": {"name": "HSE06, without phonons or spin–orbit coupling", "program": "dft", "known_error": "In our tests on 44 magnetic insulators of 3d metals, HSE06 missed the measured gap, mostly an edge of absorption, by 0.7 eV on average, and was usually too wide."}, "notes": ["The least direct gap is taken within one spin.", "Excitations within a partly filled d shell can absorb light far below this gap.", "Coordinates of k are in the reciprocal axes of the conventional cell.", "The remaining notes are on the crystal's structure and ground state.", "r²SCAN+U can choose the wrong magnetic order, or give one to a crystal that really has none."], "caution": "The crystal's structure or ground state is in some doubt; see the notes after the results.", "structure": {"cell": {"a": 2.82, "b": 9.385, "c": 14.564}, "sites": [["Li", "8f", 0, 0.104, 0.124], ["Li", "8f", 0, 0.3633, 0.041], ["Co", "4c", 0, 0.8547, 0.25], ["F", "4a", 0, 0, 0], ["F", "4c", 0, 0.1986, 0.25], ["F", "8f", 0, 0.2731, 0.5818], ["F", "8f", 0, 0.4546, 0.1642]], "relaxed_in": "r²SCAN+U (U = 2.3 eV on Co)", "starting_structure": "a calculated one from the Alexandria database"}, "values": {"band_gap_eV": 5.31, "gap_type": "indirect", "valence_top_at": "zone-boundary point k = (0.5, 0.5, 0)", "conduction_bottom_at": "Γ", "least_direct_gap_eV": 5.44, "least_direct_gap_at": "zone-boundary point k = (0.5, 0.5, 0)", "sizes_of_the_largest_moments_within_atomic_spheres_μB": {"Co": 2.65}}, "ground_state": {"method": "r²SCAN+U", "program": "dft", "energy_above_hull_meV_per_atom": 37, "band_gap_eV": 4.29, "magnetic_order": "ferromagnetic", "kind_of_order_is_decided_in_this_method": false}, "notes_on_the_results": {"notes": ["Both edges belong to the minority spin.", "The remaining notes are on the crystal's structure and ground state.", "The magnetic order is undecided, since the lowest states are too close to rank with confidence."]}, "run_times": {"this_property": ["HSE06 single point with band energies (22 atoms, 40 k-points, bands at 6 k-points, spin-polarised): 2.3 min on 16 vCPUs (Intel Xeon)."]}}